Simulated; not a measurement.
{"formula": "V4O9", "space_group": "Pnma", "property": "band gap", "method": {"name": "HSE06, without phonons or spin–orbit coupling", "program": "dft"}, "notes": ["HSE06 exaggerates a metal's splitting of the spins, and can make a half-metal of one that really has no such gap, or no moments.", "The calculation keeps the crystal's symmetry, so it could miss a gap that needs orbitals or charges to order, or atoms to pair.", "The remaining notes are on the crystal's structure and ground state.", "r²SCAN+U can choose the wrong magnetic order, or give one to a crystal that really has none.", "A U can give moments to a compound with one d electron that really has none, as it does the metal SrVO₃, and VO₂, whose ions really pair."], "caution": "Some of these results are doubtful; see the notes after them.", "structure": {"cell": {"a": 17.733, "b": 3.624, "c": 9.398}, "sites": [["V", "4c", 0.0067, 0.25, 0.2292], ["V", "4c", 0.1838, 0.25, 0.0447], ["V", "4c", 0.3334, 0.25, 0.2951], ["V", "4c", 0.4194, 0.25, 0.96], ["O", "4c", 0.0511, 0.25, 0.4501], ["O", "4c", 0.1073, 0.25, 0.1423], ["O", "4c", 0.1558, 0.25, 0.8425], ["O", "4c", 0.2609, 0.25, 0.1851], ["O", "4c", 0.2978, 0.25, 0.4875], ["O", "4c", 0.3338, 0.25, 0.9145], ["O", "4c", 0.4116, 0.25, 0.1564], ["O", "4c", 0.454, 0.25, 0.4089], ["O", "4c", 0.4761, 0.25, 0.7761]], "relaxed_in": "r²SCAN+U (U = 1 eV on V)", "starting_structure": "a measured one from the Crystallography Open Database"}, "values": {"band_gap_eV": 0.0, "gap_of_one_spin_eV": 4.13, "sizes_of_the_largest_moments_within_atomic_spheres_μB": {"V": 0.7}}, "ground_state": {"method": "r²SCAN+U", "program": "dft", "energy_above_hull_meV_per_atom": 9, "band_gap_eV": 0.0, "magnetic_order": "ferromagnetic", "kind_of_order_is_decided_in_this_method": false}, "notes_on_the_results": {"notes": ["It is a half-metal in HSE06: the minority spin has a gap of 4.13 eV, with the Fermi level about 2.8 eV above the gap's lower edge.", "In r²SCAN+U it is a half-metal too.", "The remaining notes are on the crystal's structure and ground state.", "Started from a learned potential's guess instead, DFT relaxes the crystal into another form, with space group Pnma and 11.74 Å³ per atom, which is 3 meV per atom lower.", "The magnetic order is undecided, since the lowest states are too close to rank with confidence.", "The crystal comes out as a metal with its U, which suits insulators: a U favours moments, and an order of charges or orbitals that would open a gap can be missed."], "on_the_method": {"known_error": "In our tests HSE06 and r²SCAN disagreed on which magnets are half-metals, as on Co₂MnSi and Co₂FeSi, and we have no test of one spin's gap against measurement."}}, "run_times": {"this_property": ["HSE06 single point with band energies, 2 runs (52 atoms, 24 k-points, bands at 5 k-points, spin-polarised): 3.9 to 4.9 h each on 32 vCPUs (AMD EPYC).", "PBEsol+U single point, 2 runs (52 atoms, 6 k-points, spin-polarised): 45 to 48 s each on 4 vCPUs (AMD EPYC).", "PBEsol+U search for the lowest filling of the orbitals (52 atoms, 6 k-points, spin-polarised, light settings): 67 s on 16 vCPUs (AMD EPYC).", "Together these used 282 vCPU-hours."]}}